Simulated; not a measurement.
{"formula": "Ir2Sn3", "space_group": "C2/c", "property": "orbital make-up of the electronic states", "method": {"name": "r²SCAN, with Löwdin's projections of the states", "program": "our DFT code", "known_error": "In our tests on 61 crystals, our DFT code and VASP agreed within 0.05 eV on a centre and 1 point on a share nine times in ten, but another choice of orbitals often changes a share by 10 to 60% of itself, and typically moves a centre by 0.1 eV, or by 0.3 for an early metal's d and 0.7 for a metal's p."}, "notes": ["Our DFT code projects the states on free atoms' orbitals, made orthogonal by Löwdin's method, and our own script averages over energy, so counts and shares are approximate.", "A shell's centre is the mean energy of the middle 80% of its filled states, over all its element's atoms, and its marks are the means around their 10% and 90% points. Its count includes its share of the bonds, so a formally empty shell has one too.", "Energies are from the Fermi level, and states are counted down to −12 eV, or −17 for Sn 5s and Sn 5p. A shell may have gaps between its marks, so its centre is a mean and needn't be a level. Weight in a distant band can pull a mark far out, and the centre too.", "Densities of states are of both spins, and are converged to about 5%, except beside narrow peaks and in dips. Those at the Fermi level are averaged over about 0.1 eV, so beside a steep edge they take in its tail.", "The rest of the states lies in shells that aren't named, such as most elements' outer s, or in no orbital, as between the atoms. Most metals' empty p shells aren't projected on, so their neighbours' counts and shares take in part of that weight.", "These states are calculated without spin–orbit coupling, which would split Ir 5d and Sn 5p."], "structure": {"cell": {"a": 11.915, "b": 6.108, "c": 7.192, "beta": 123.71}, "sites": [["Ir", "8f", 0.0723, 0.234, 0.4964], ["Sn", "4e", 0, 0.6019, 0.25], ["Sn", "8f", 0.1849, 0.0933, 0.2755]], "relaxed_in": "r²SCAN", "starting_structure": "a calculated one from the Alexandria database"}, "values": {"filled_shells": {"Ir 5d": {"electrons_per_atom": 8.2, "centre_eV": -2.96, "lower_mark_eV": -5.2, "upper_mark_eV": -1.5}, "Sn 5s": {"electrons_per_atom": 1.5, "centre_eV": -7.64, "lower_mark_eV": -9.9, "upper_mark_eV": -3.1}, "Sn 5p": {"electrons_per_atom": 2.4, "centre_eV": -3.52, "lower_mark_eV": -7.3, "upper_mark_eV": -0.9}}, "states_at_the_fermi_level_per_eV_per_atom": 0.34, "mean_states_per_eV_per_atom_in_ranges_from_the_fermi_level": {"−1.5 to 0 eV": 0.42, "−0.3 to 0 eV": 0.33, "0 to 0.3 eV": 0.37, "0 to 1.5 eV": 0.4}, "shares_at_the_fermi_level_percent": {"Sn 5p": 44, "Ir 5d": 43, "Sn 5s": 7, "the rest": 6}, "states_at_the_fermi_level_per_eV_per_atom_of_its_element": {"Ir 5d": 0.36, "Sn 5s": 0.037, "Sn 5p": 0.25}}, "ground_state": {"method": "r²SCAN", "program": "our DFT code", "energy_above_hull_meV_per_atom": 42, "magnetic_order": "none"}, "notes_on_the_results": {"notes": ["Within 1.5 eV of the Fermi level the density of states, per eV and atom and averaged over about 0.1 eV, is highest (0.77) at the lower end of that range. Within 1.5 eV of the Fermi level it is lowest (0.31) at −0.35 eV.", "The remaining notes are on the crystal's structure and ground state.", "Another structure of this formula, one from Alexandria in space group P6_3/mmc, lies 21 meV per atom below the crystal."]}, "run_times": {"this_property": ["Our DFT code, r²SCAN single point with density of states (10 atoms, 8×8×8 k-mesh, 14×14×14 k-mesh for the density of states): 53 s on 16 vCPUs (AMD EPYC)."]}}